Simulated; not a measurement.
{"reaction": "MoO2Cl2 + HF → MoO2FCl + HCl", "what": "Exchange of Cl in dichlorodioxomolybdenum with HF, in the gas", "about": "Each species is calculated as one uncharged molecule in vacuum, in its lowest form found, whatever its form in a real solid, liquid or vapour. Molecules are chosen to fill series, and some have never been made.", "series": ["Exchange of Cl in MO2Cl2 with HF, in the gas", "Exchange of Cl in MoO2Cl2 with a co-reactant, in the gas"], "method": {"program": "The DFT code, in Gaussian basis sets, with all electrons and scalar relativity (X2C).", "structures": "Shapes, conformers and spins were searched with the learned potential OrbMol-v2. The lowest few of each spin were then relaxed in PBE0-D3(BJ), which also gave the harmonic vibrations. That used x2c-TZVPPall on C and H, and the energies' basis on other atoms.", "energies": "Single points on those structures, each with a search for lower electronic states, in x2c-TZVPPall (quadruple zeta from K on) with added diffuse functions, and with no counterpoise correction. Open shells are unrestricted, and so is a singlet where that lowers it. Each species has the spin that is lowest in ωB97M-V, which is the main method. ωB97M(2) is a double hybrid.", "CCSD(T)": "On restricted Hartree–Fock orbitals, in x2c-TZVPPall, plus MP2's change on going to x2c-QZVPPall with added diffuse functions. Hf to Hg instead have cc-pwCVTZ-PP and cc-pwCVQZ-PP, with core potentials. The valence is correlated, with any shells just under it, and the rest is frozen. It isn't extrapolated to a complete basis.", "thermal_terms": "An ideal gas at 1 bar, of rigid rotors with PBE0-D3(BJ)'s unscaled harmonic vibrations. The entropy of modes under about 100 cm⁻¹ is damped by Grimme's formula. Only one conformer counts, so entropies and free energies of floppy molecules are rough. All the methods share these terms, and the spin–orbit shift.", "charges_and_bond_orders": "Intrinsic charges and spin populations come from the DFT code's own form of intrinsic atomic orbitals, and bond orders are Wiberg–Mayer indices in similar orbitals.", "spin_orbit_coupling": "Its shift is that of self-consistent two-component PBE0, in a triple-zeta basis with spin–orbit core potentials on heavy atoms. A light degenerate radical has its first-order lowering instead, and a free F, Cl or Br atom has its hydride's shift plus that lowering (an atom's from the DFT code's built-in PBE atom)."}, "check_against_measurements": "This reaction counts as unchecked, as the check had too few cases like it. On 30 measured exchange enthalpies (nearly all the mean, per ligand, of replacing all of a centre's halides, methyls or hydrides with HF or water), ωB97M-V is off by a mean of 5 kJ/mol (11%), and passes the marks that were set beforehand.", "check_of_the_search": "Of 139 random reactions that were searched again, with 2.5 times the effort and other random starts, 0 of 263 species and 2 of 32 saddles came out over 4 kJ/mol lower. The largest fall in a barrier was 41 kJ/mol (13%). The reaction enthalpies moved by a mean of 0.1 kJ/mol (0.04%). That leaves out 1 whose repeat hadn't ended.", "products_less_reactants": {"enthalpy_at_298_K_kJ_per_mol": {"ωB97M-V": -1.2, "PBE0-D3(BJ)": 7.1, "r²SCAN-D4": -0.7, "ωB97M(2)": 6.2, "CCSD(T)": 9.7}, "agreement": "The 5 values leave its sign open, as at least one is within 4 kJ/mol of zero. They span 11 kJ/mol.", "its_parts_kJ_per_mol": {"ωB97M-V electronic energy": 4.1, "spin–orbit shift": 0.1, "PBE0-D3(BJ) zero-point energy": -4.5, "heating to 298 K": -0.9}, "PBE0-D3(BJ)_entropy_at_298_K_J_per_mol_K": 8, "ωB97M-V_Gibbs_energy_at_1_bar_kJ_per_mol": {"298 K": -4, "500 K": -5, "700 K": -7}, "D3(BJ)_dispersion's_part_of_PBE0's_value_kJ_per_mol": 3.8}, "barrier": {"path": "One step, in the reactant's spin, in which one molecule of the co-reactant binds to the centre, and passes a hydrogen to the leaving ligand's donor atom. No other mechanism was searched, and one may be faster. Any complex of the two reactants isn't calculated here. Where a Lewis acid meets a base such as NH3 or H2O, the barrier from their complex can be higher by 100 kJ/mol or more.", "search": "It's the lowest found in 16 tries with the learned potential OrbMol-v2, refined in PBE0-D3(BJ). It was followed downhill to both sides in PBE0-D3(BJ) too.", "check_against_measurements": "This kind of step is unchecked, as the check had no such case. A check on 9 measured activation energies (of β-hydride elimination from alkyls of B, Al and Ga, and of the decay of SiH4, Si2H6 and GeH4) missed its marks, as only 5 gave a saddle in PBE0. With ωB97M-V added for such saddles, 9 of the same cases give one, and ωB97M-V is off by a mean of 10 kJ/mol (6.3%), and most on Si2H6, whose saddle lies under its products. Its changes between like molecules are 83% off, and too few are clear for a verdict.", "from_the_separate_reactants_to_the_saddle_without_tunnelling": {"enthalpy_at_298_K_kJ_per_mol": {"ωB97M-V": 38.4, "PBE0-D3(BJ)": 39.6, "r²SCAN-D4": 27.1, "ωB97M(2)": 39.2, "CCSD(T)": 43.8}, "agreement": "The 5 values agree on its sign. They span 17 kJ/mol, or 44% of ωB97M-V's.", "its_parts_kJ_per_mol": {"ωB97M-V electronic energy": 47.5, "spin–orbit shift": 0.1, "PBE0-D3(BJ) zero-point energy": -4.0, "heating to 298 K": -5.2}, "PBE0-D3(BJ)_entropy_at_298_K_J_per_mol_K": -143, "ωB97M-V_Gibbs_energy_at_1_bar_kJ_per_mol": {"298 K": 81, "500 K": 111, "700 K": 141}, "D3(BJ)_dispersion's_part_of_PBE0's_value_kJ_per_mol": -4.8}, "saddle_in_PBE0-D3(BJ)": {"imaginary_wavenumber_cm⁻¹": 501, "breaking": [{"bond": "F–H", "length_Å": 1.274, "order": 0.27}, {"bond": "Mo–Cl", "length_Å": 2.606, "order": 0.33}], "forming": [{"bond": "Cl–H", "length_Å": 1.442, "order": 0.61}, {"bond": "Mo–F", "length_Å": 2.045, "order": 0.35}], "moving_hydrogen's_intrinsic_charge_e": 0.32, "centre's_intrinsic_charge_e": 1.67, "atoms_Å": "Mo 0.000 0.000 0.000; O 0.426 -0.897 -1.327; O -1.624 0.307 -0.126; Cl 0.166 -1.440 1.726; Cl 0.574 2.218 -1.241; F 1.303 1.210 1.010; H 1.214 2.030 0.038"}}, "rates": {"method": "Transition-state theory for this one path, with no tunnelling or recrossing, for a free precursor molecule in 100 Pa of the co-reactant. It's capped where the step or its reverse would outrun the collisions of hard spheres 5 Å across. Where the two bind by over about 90 kJ/mol, most of the precursor can be held as their complex, and reacts more slowly than this. It's the forward rate alone, in the high-pressure limit, so a small molecule at a reactor's pressure can be far slower, and a surface far faster. The rates aren't checked against measurements, and an error of 10 kJ/mol changes one 8-fold at 300 °C. The methods share their entropies, whose error can be tenfold too, and isn't in the spread.", "200 °C": {"log10_of_the_rate_per_s": {"ωB97M-V": -1.8, "PBE0-D3(BJ)": -1.9, "r²SCAN-D4": -0.6, "ωB97M(2)": -1.9, "CCSD(T)": -2.4}, "spread_across_methods_in_powers_of_ten": 1.8, "in_ωB97M-V": {"set_by": "the saddle", "ΔH_kJ_per_mol": 38, "log10_of_the_prefactor_of_exp(−ΔH/RT)_per_s": 2.4}}, "300 °C": {"log10_of_the_rate_per_s": {"ωB97M-V": -1.0, "PBE0-D3(BJ)": -1.1, "r²SCAN-D4": 0.0, "ωB97M(2)": -1.1, "CCSD(T)": -1.5}, "spread_across_methods_in_powers_of_ten": 1.5, "in_ωB97M-V": {"set_by": "the saddle", "ΔH_kJ_per_mol": 38, "log10_of_the_prefactor_of_exp(−ΔH/RT)_per_s": 2.4}}, "400 °C": {"log10_of_the_rate_per_s": {"ωB97M-V": -0.5, "PBE0-D3(BJ)": -0.6, "r²SCAN-D4": 0.4, "ωB97M(2)": -0.5, "CCSD(T)": -0.9}, "spread_across_methods_in_powers_of_ten": 1.3, "in_ωB97M-V": {"set_by": "the saddle", "ΔH_kJ_per_mol": 38, "log10_of_the_prefactor_of_exp(−ΔH/RT)_per_s": 2.5}}}, "species": [{"species": "MoO2Cl2", "name": "dichlorodioxomolybdenum", "formula": "Cl2MoO2", "spin": "singlet", "starts_relaxed": {"by the learned potential": 16, "by DFT, until clearly higher": 3}, "in_PBE0-D3(BJ)": {"bonds_to_the_centre": [{"ligand": "O", "count": 2, "distances_Å": {"Mo–O": 1.66}, "bond_order": 1.88, "relaxed_force_constant_N_per_m": 878, "ligand's_intrinsic_charge_e": -0.46}, {"ligand": "Cl", "count": 2, "distances_Å": {"Mo–Cl": 2.246}, "bond_order": 0.85, "relaxed_force_constant_N_per_m": 282, "ligand's_intrinsic_charge_e": -0.33}], "angles_degrees": {"Cl–Mo–Cl": [111], "Cl–Mo–O": [110], "O–Mo–O": [107]}, "centre's_charge_e": {"intrinsic": 1.57, "Bader": 2.49}, "dipole_moment_D": 1.17, "highest_filled_level_eV": -9.98, "orbital_gap_eV": 6.18, "zero_point_energy_kJ_per_mol": 24.6, "entropy_at_298_K_J_per_mol_K": 338, "strongest_harmonic_infrared_bands_[cm⁻¹,km/mol]": [[243, 3], [447, 30], [462, 118], [1036, 182], [1073, 121]], "atoms_Å": "Mo 0.000 0.000 0.000; O -0.266 -1.165 -1.152; O -1.480 0.655 0.369; Cl 0.886 -0.942 1.836; Cl 1.343 1.594 -0.836"}}, {"species": "HF", "name": "hydrogen fluoride", "formula": "HF", "smiles": "F", "spin": "singlet"}, {"species": "MoO2FCl", "name": "chlorofluorodioxomolybdenum", "formula": "ClFMoO2", "spin": "singlet", "starts_relaxed": {"by the learned potential": 16, "by DFT, until clearly higher": 3}, "in_PBE0-D3(BJ)": {"bonds_to_the_centre": [{"ligand": "O", "count": 2, "distances_Å": {"Mo–O": 1.66}, "bond_order": 1.88, "relaxed_force_constant_N_per_m": 889, "ligand's_intrinsic_charge_e": -0.48}, {"ligand": "F", "count": 1, "distances_Å": {"Mo–F": 1.839}, "bond_order": 0.7, "relaxed_force_constant_N_per_m": 463, "ligand's_intrinsic_charge_e": -0.47}, {"ligand": "Cl", "count": 1, "distances_Å": {"Mo–Cl": 2.246}, "bond_order": 0.85, "relaxed_force_constant_N_per_m": 285, "ligand's_intrinsic_charge_e": -0.34}], "angles_degrees": {"Cl–Mo–F": [111], "Cl–Mo–O": [109], "F–Mo–O": [110], "O–Mo–O": [107]}, "centre's_charge_e": {"intrinsic": 1.77, "Bader": 2.64}, "dipole_moment_D": 1.08, "highest_filled_level_eV": -10.01, "orbital_gap_eV": 6.47, "zero_point_energy_kJ_per_mol": 27.0, "entropy_at_298_K_J_per_mol_K": 333, "strongest_harmonic_infrared_bands_[cm⁻¹,km/mol]": [[262, 8], [459, 73], [716, 138], [1043, 209], [1079, 110]], "atoms_Å": "Mo 0.000 0.000 0.000; O 1.233 -0.859 -0.705; O 0.514 1.575 0.094; F -0.348 -0.654 1.683; Cl -1.821 -0.107 -1.310"}}, {"species": "HCl", "name": "hydrogen chloride", "formula": "HCl", "smiles": "Cl", "spin": "singlet"}], "run_times": ["search over shapes, conformers and spins, with the learned potential OrbMol-v2, 4 runs (2 to 5 atoms): 9 to 17 s each on 4 vCPUs (AMD EPYC).", "PBE0-D3(BJ) relaxations and vibrations, in the DFT code, 4 runs (2 to 5 atoms): 4 to 180 s each on 4 vCPUs (AMD EPYC).", "single points in four functionals, with PBE0's charges and bond orders, in the DFT code, 5 runs (2 to 7 atoms): 8 to 82 s each on 4 vCPUs (AMD EPYC).", "PBE0 single points without and with spin–orbit coupling, in the DFT code, 5 runs (2 to 7 atoms): 3 to 12 s each on 4 vCPUs (AMD EPYC).", "CCSD(T) in a triple-zeta basis, and MP2 in a quadruple-zeta one, in the DFT code, 2 runs (5 atoms): 19 to 23 s each on 8 vCPUs (AMD EPYC).", "CCSD(T) in a triple-zeta basis, and MP2 in a quadruple-zeta one, in the DFT code, 2 runs (2 atoms): 3 s each on 4 vCPUs (AMD EPYC).", "search for the saddle point, with the learned potential OrbMol-v2 (7 atoms): 65 s on 4 vCPUs (AMD EPYC).", "PBE0-D3(BJ) saddle search and vibrations, in the DFT code (7 atoms): 406 s on 4 vCPUs (AMD EPYC).", "CCSD(T) in a triple-zeta basis, and MP2 in a quadruple-zeta one, in the DFT code (7 atoms): 40 s on 16 vCPUs (AMD EPYC)."]}